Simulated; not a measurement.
{"formula": "Zn2SnGeN4", "space_group": "Pmn2_1", "property": "lattice thermal conductivity", "of": {"temperature_K": 600}, "method": {"name": "the phonons' Boltzmann equation with three-phonon, four-phonon and isotope scattering, and wave-like tunnelling between branches, on forces from r²SCAN", "program": "The DFT code, phono3py 4.13 and FourPhonon 1.3, with our own scripts for the force constants", "known_error": "In our test of r²SCAN near 300 K on 44 crystals that are bonded in three dimensions, it lay typically 13% above single crystals' measured values and 50% above polycrystals', and one in ten was off by a factor of 2."}, "notes": ["Sn and Ge are ordered here on sites with like surroundings, over which a real sample may mix them at random. The conductivity is the ordered model's. Scattering by disorder is left out, so the disordered alloy's may be several times lower, above all where it mixes unlike masses.", "The conductivity is a mean over directions, for the perfect lattice as it is at 0 K, whether or not that survives to this temperature.", "The force constants were fitted to the forces in 86 randomly displaced supercells, with Born charges found by perturbation theory with r²SCAN.", "The strongest bonds set the cubic forces' share, which says little of a loosely held atom.", "The carriers' medians are weighted by the heat that each mode carries, and that of the free path needn't be the product of the other two. These medians follow whichever modes still carry the heat, so more scattering can raise them.", "Branches are counted from the lowest at each wavevector.", "The phonons' mesh has 441 wavevectors, and a listed mode's share of the heat is that of all its equivalent wavevectors together. The modes nearest Γ also stand for the longer waves that the mesh misses, so their shares, and those of the lowest frequencies, depend on the mesh.", "Tunnelling between branches is in the conductivity, and is left out of the shares of the heat and of the medians.", "The grains' walls are taken to scatter every phonon. The values by axis within one grain have the bulk crystal's tunnelling.", "Wavevectors q are in the reciprocal axes of the conventional cell.", "The values leave out spin–orbit coupling."], "values": {"conductivity_W_per_m_K": 19, "conductivity_by_axis_W_per_m_K": {"a": 21, "b": 17, "c": 20}, "isotopically_pure_conductivity_W_per_m_K": 20, "conductivity_in_100_nm_grains_W_per_m_K": 8.7, "conductivity_by_axis_within_one_100_nm_grain_W_per_m_K": {"a": 9.4, "b": 7.2, "c": 9.3}, "frequency_below_which_heat_is_carried_in_100_nm_grains_cm-1": {"50%": 89, "90%": 200}, "percent_of_heat_by_the_lowest_three_branches_in_100_nm_grains": 67, "lattice_thermal_diffusivity_mm2_per_s": 6.3, "isochoric_heat_capacity_MJ_per_m3_K": 3.07, "heat_carriers": {"median_free_path_nm": 160, "median_speed_km_per_s": 3.3, "median_lifetime_ps": 40, "percent_of_heat_capacity_that_carries_half_the_heat": 0.57}, "frequency_below_which_heat_is_carried_cm-1": {"50%": 65, "90%": 145}, "percent_of_heat_by_frequency_cm-1": {"0 to 60": 41, "60 to 80": 24, "80 to 100": 14, "100 to 120": 8, "120 to 140": 2, "140 to 160": 2, "160 to 180": 2, "180 to 200": 2, "over 200": 5}, "percent_of_heat_by_branch": {"1": 31, "2": 29, "3": 24, "4": 2, "5": 2, "6": 1, "7 to 48": 11}, "modes_that_carry_the_most_heat": [{"branch": 3, "at": "q = (1/7, 0, 0)", "equivalent_wavevectors": 2, "frequency_cm-1": 51, "speed_km_per_s": 6.7, "lifetime_ps": 88, "percent_of_heat": 3.5}, {"branch": 3, "at": "q = (1/7, 0, 1/9)", "equivalent_wavevectors": 4, "frequency_cm-1": 66, "speed_km_per_s": 6.3, "lifetime_ps": 52, "percent_of_heat": 3.2}, {"branch": 3, "at": "q = (1/7, 1/7, 1/9)", "equivalent_wavevectors": 8, "frequency_cm-1": 84, "speed_km_per_s": 6.0, "lifetime_ps": 26, "percent_of_heat": 2.7}, {"branch": 3, "at": "q = (0, 1/7, 0)", "equivalent_wavevectors": 2, "frequency_cm-1": 55, "speed_km_per_s": 6.4, "lifetime_ps": 62, "percent_of_heat": 2.7}, {"branch": 3, "at": "q = (0, 1/7, 1/9)", "equivalent_wavevectors": 4, "frequency_cm-1": 69, "speed_km_per_s": 6.1, "lifetime_ps": 43, "percent_of_heat": 2.6}, {"branch": 2, "at": "q = (1/7, 1/7, 1/9)", "equivalent_wavevectors": 8, "frequency_cm-1": 49, "speed_km_per_s": 3.7, "lifetime_ps": 64, "percent_of_heat": 2.5}, {"branch": 3, "at": "q = (1/7, 1/7, 0)", "equivalent_wavevectors": 4, "frequency_cm-1": 73, "speed_km_per_s": 6.2, "lifetime_ps": 38, "percent_of_heat": 2.4}, {"branch": 1, "at": "q = (1/7, 1/7, 1/9)", "equivalent_wavevectors": 8, "frequency_cm-1": 46, "speed_km_per_s": 3.4, "lifetime_ps": 70, "percent_of_heat": 2.3}], "heat_capacity_weighted_anharmonic_linewidth_percent_of_frequency": 1.3, "cubic_forces_at_classical_thermal_displacements_percent_of_harmonic": 21, "four_phonon_percent_of_heat_carrying_phonons_scattering": 9, "tunnelling_percent_of_conductivity": 2}, "structure": {"cell": {"a": 6.487, "b": 5.702, "c": 5.335}, "sites": [["Zn", "4b", 0.2492, 0.166, 0], ["Sn", "2a", 0, 0.3411, 0.5004], ["Ge", "2a", 0, 0.672, 0.0017], ["N", "2a", 0, 0.3608, 0.8885], ["N", "2a", 0, 0.6741, 0.3506], ["N", "4b", 0.2339, 0.8284, 0.8833]], "relaxed_in": "r²SCAN", "starting_structure": "a calculated one from the Alexandria database"}, "ground_state": {"method": "r²SCAN", "program": "dft", "energy_above_hull_meV_per_atom": 11, "magnetic_order": "none"}, "notes_on_the_results": {"notes": ["The conductivity would be 9% higher without four-phonon scattering, and unchanged in the relaxation-time approximation.", "Our own correction for the longest sound waves, which phono3py's mesh samples poorly, gives 16% of the conductivity.", "Tunnelling isn't calculated again for the mean values without four-phonon scattering, with one isotope of each element and in grains, but is held at 0.31 W/(m K).", "By the fitted force constants, the lowest optical mode at Γ is 106 cm⁻¹, moving the atoms mostly along a, with 63% of its kinetic energy on Sn, 24% on Ge and 10% on N; and the lowest mode of the waves that double the cell, at q = (0, 1/2, 0), is 78 cm⁻¹, moving the atoms mostly along a, with 41% of its kinetic energy on Sn, 27% on Zn, 20% on Ge and 12% on N.", "A separate calculation of its harmonic spectrum, by frozen waves, found no imaginary mode at its own wavevectors.", "The remaining notes are on the crystal's structure and ground state.", "At its size, the gap in r²SCAN is typically 20 to 40% too narrow, by our tests, and can be under half the real one."]}, "run_times": {"this_property": ["Drawing of randomly displaced supercells: 2 s on 4 vCPUs (Intel Xeon).", "r²SCAN single point, 88 runs: from 7 s (64 atoms, 2×2×2 k-mesh) to 37 s (80 atoms, 18 k-points) on 16 vCPUs (AMD EPYC), summing to 23 min.", "r²SCAN single point, 2 runs (48 atoms, 9 k-points): 20 to 21 s each on 4 vCPUs (AMD EPYC).", "r²SCAN DFPT permittivity and Born charges with their ground state (16 atoms, 120 k-points, 720-point k-mesh for the density and further k-points of its own for the field's response): 2.0 min on 16 vCPUs (AMD EPYC).", "phono3py and FourPhonon, phonon Boltzmann transport with three-phonon scattering and randomly sampled four-phonon processes, after a fit of force constants to given forces (16 atoms, 441 three-phonon q-points): 3.2 min on 16 vCPUs (Intel Xeon).", "Together these used 7.6 vCPU-hours."]}}